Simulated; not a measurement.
{"material": "amorphous Hf₅₆Ti₄₄ oxide", "nominal_atomic_percent": {"Hf": 18.67, "O": 66.67, "Ti": 14.67}, "how_its_cells_were_made": "The learned potential PET-MAD-S 1.6 cooled 6 melts of about 102 atoms (starting temperature 3900 to 4400 K) at 87 to 97 K/ps, with its pressure corrected to DFT's, to 45% of their starting temperature, and then to 300 K in a few ps. VASP, in r²SCAN+rVV10 without spin, then relaxed each glass's atoms and volume at 0 K. Springs kept the hot anions from pairing. So fast a quench leaves more disorder than a real glass has, and the composition may really crystallise or unmix.", "cell": "Number 5 of 5. One cell's values scatter about the glass's.", "atoms_in_the_cell": {"Hf": 19, "O": 68, "Ti": 15}, "structure": {"method": "A learned potential's quench, last relaxed in r²SCAN+rVV10 by our DFT code.", "cubic_cell_side_angstrom": 10.674, "positions_angstrom": {"Hf": [[8.37, 10.15, 8.56], [5.41, 6.83, 5.99], [0.24, 10.34, 10.49], [2.33, 7.19, 5.27], [9.01, 4.67, 8.63], [4.95, 9.99, 6.24], [8.58, 5.39, 1.42], [5.75, 0.51, 9.92], [5.31, 3.98, 1.31], [7.87, 8.16, 4.33], [6.86, 4.51, 4.07], [3.59, 2.0, 7.61], [2.56, 10.02, 3.05], [7.86, 1.72, 1.3], [5.03, 1.32, 3.79], [8.13, 1.16, 4.66], [10.38, 1.72, 7.23], [7.31, 8.54, 0.57], [7.05, 2.31, 7.43]], "O": [[3.98, 1.66, 9.55], [5.96, 2.19, 0.51], [1.24, 7.63, 6.94], [5.35, 6.24, 7.85], [4.15, 7.05, 4.25], [7.4, 3.01, 5.28], [7.06, 6.38, 4.88], [8.36, 0.74, 6.82], [3.26, 8.31, 2.08], [5.07, 4.95, 10.32], [0.13, 3.81, 4.58], [9.77, 1.43, 0.48], [8.81, 7.86, 2.39], [7.05, 4.05, 8.67], [10.54, 6.0, 1.44], [0.22, 3.51, 8.69], [2.59, 5.16, 5.85], [8.38, 6.21, 7.56], [1.49, 9.57, 9.06], [1.84, 9.14, 4.88], [10.16, 1.44, 5.18], [3.87, 2.24, 5.39], [1.79, 10.56, 1.16], [5.26, 7.72, 0.59], [0.02, 5.32, 6.56], [7.52, 1.34, 9.24], [0.56, 8.24, 0.64], [0.53, 10.43, 6.6], [7.39, 3.7, 1.95], [9.26, 8.77, 7.49], [0.42, 9.35, 3.03], [2.6, 7.15, 10.03], [8.95, 9.91, 4.5], [0.63, 3.14, 1.79], [1.47, 1.65, 10.18], [3.67, 5.51, 1.93], [3.42, 3.02, 1.04], [6.21, 0.67, 5.35], [8.83, 5.2, 3.54], [6.18, 5.7, 2.36], [7.01, 10.57, 0.89], [9.51, 7.27, 5.25], [3.83, 0.79, 2.23], [6.44, 8.63, 5.82], [0.93, 6.59, 3.82], [10.52, 6.29, 9.01], [1.46, 4.69, 0.03], [3.11, 4.11, 8.28], [4.04, 10.12, 10.55], [5.21, 4.88, 5.29], [6.67, 9.31, 9.39], [3.83, 8.19, 6.54], [8.95, 3.14, 7.31], [1.37, 0.87, 3.82], [5.2, 3.14, 7.38], [5.09, 3.36, 3.36], [1.64, 2.53, 6.86], [6.87, 1.2, 3.03], [10.12, 0.56, 8.79], [6.36, 8.32, 2.83], [5.54, 0.62, 7.79], [9.09, 9.4, 10.38], [9.24, 1.9, 2.97], [2.38, 3.66, 3.49], [9.2, 4.07, 10.64], [4.14, 10.23, 4.4], [7.88, 6.65, 0.13], [3.17, 0.05, 7.1]], "Ti": [[0.29, 2.41, 3.5], [0.19, 2.93, 10.65], [0.19, 10.3, 4.74], [4.97, 7.15, 2.51], [3.61, 8.36, 0.26], [9.86, 7.14, 7.19], [1.87, 9.38, 7.35], [10.64, 7.73, 2.3], [0.92, 6.48, 10.43], [3.66, 3.92, 4.76], [3.04, 1.17, 0.46], [2.34, 4.31, 1.71], [10.28, 5.53, 4.69], [5.22, 4.66, 8.6], [1.55, 4.29, 7.41]]}}, "density": {"method": "The volume that VASP's r²SCAN+rVV10 gave after the learned potential's quench.", "known_error": "It was 4% from the measured density (root mean square) in 45 oxide glasses and dense films.", "g_per_cm3": 7.1}, "thermal_conductivity": {"method": "Calculated by the harmonic theory of Allen and Feldman, in r²SCAN+rVV10 without spin, by our plane-wave PAW DFT code. That relaxed the cell's atoms again at its volume, to 0.003 eV/Å, and found its force constants by perturbation theory, at 500 eV and Γ. They were interpolated to 4×4×4 wavevectors, with the long-ranged forces of the Born charges. A mode's diffusivity sums its couplings to the others by the heat flux, and we gave that sum's delta function a Gaussian's standard deviation of 1.2 meV, which is four spacings of the lower half of the modes. The modes have Bose–Einstein statistics, and the structure is frozen at every temperature. Anharmonicity, the long free paths of sound waves, any electrons' heat and a film's interfaces are left out.", "known_error": "It usually reads low, and it failed its check on films. For about 55 bulk oxide glasses at room temperature, it gave a median 0.8 of the measured value, and 0.65 to 1.1 for eight in ten. About a quarter of those were measured as diffusivities, which we multiplied by our own heat capacities. For 19 oxide and nitride films the median was 0.8 too, but that range was 0.5 to 1.6, and it predicted the changes between one laboratory's films no better than assuming none. In–Zn and In–Ga–Zn oxides read 0.45 to 0.75, and no oxide of Hf or Zr could be checked. Other temperatures are nearly unchecked, and the cold values can be much lower still, as Si₃N₄'s was at 100 K.", "at_300_k_w_per_m_k": 0.837, "along_x_y_and_z_at_300_k_w_per_m_k": [0.856, 0.826, 0.829], "by_temperature_w_per_m_k": {"100 K": 0.372, "150 K": 0.54, "200 K": 0.67, "250 K": 0.767, "300 K": 0.837, "400 K": 0.927, "500 K": 0.978, "600 K": 1.01}}, "dielectric_response": {"method": "Perturbation theory in r²SCAN+rVV10 by our DFT code, on a shifted 2×2×2 mesh, with the ions' part from the harmonic modes at Γ. One soft mode can dominate that part in a cell.", "known_error": "These weren't themselves checked against measurements. In 356 oxide cells both constants were a median 2% above those of a method in VASP, whose static constant erred by about 25% against measured oxides. That one was 1.6 to 1.8 times too high for five of nine films with much La or Zr, and only 0.4 to 0.6 of the four highest measured constants, those of Nb₂O₅, SrTa₂O₆, LaLuO₃ and a bismuth borate.", "electronic_dielectric_constant": 4.82, "static_dielectric_constant": 22.0, "mean_born_charges_e": {"Hf": 5.21, "O": -2.55, "Ti": 4.94}}, "notes_on_the_results": {"remarks": ["One melt gave no relaxation. The relaxation stalled."]}, "run_times": ["r²SCAN+rVV10 relaxation, perturbation theory with a field and Allen–Feldman sums in our DFT code (102 atoms): 828 s on 16 vCPUs (AMD EPYC)."]}